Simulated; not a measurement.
{"formula": "Rb2NaAl6F21", "space_group": "C2", "property": "point defect", "of": {"defect": "interstitial F"}, "method": {"name": "r²SCAN supercell at one k-point, searched from several starting structures in PBEsol, corrected for its size, and set against HSE06's band edges", "program": "VASP 6.6.1, with our DFT code for the band edges and the permittivity, and pydefect 0.10.1 for the correction"}, "notes": ["The remaining notes are on the crystal's structure and ground state.", "The gap of a halide in r²SCAN is typically 25 to 35% too narrow, by our tests."], "caution": "Some of these results are doubtful; see the notes after them.", "values": {"host_band_gap_eV": 9.56, "stable_charges": [1, 0, -1], "transition_levels": [{"charges": "+1/0", "above_valence_band_eV": 1.34, "below_conduction_band_eV": 8.22}, {"charges": "0/-1", "above_valence_band_eV": 4.5, "below_conduction_band_eV": 5.07}], "formation_energy_with_fermi_level_at_valence_band_top_eV": {"+1": 0.43, "0": 1.77, "-1": 6.27}, "formation_energy_with_fermi_level_in_mid_gap_eV": 1.49, "growth_for_these_energies": {"favours_the_defect": "most", "chemical_potentials_from_elements_at_0_K_eV": {"F": -1.09}, "in_equilibrium_with": ["F₂ gas at 1000 K and 1 bar"]}, "opposite_growth": {"chemical_potentials_from_elements_at_0_K_eV": {"F": -5.16}, "in_equilibrium_with": ["elemental Al", "solid AlF₃ from the Materials Project"], "adds_to_formation_energy_eV": 4.07}, "unpaired_electrons": {"+1": 0, "0": 1, "-1": 0}, "capture_of_a_carrier": {"charge_before": 0, "captures": "electron", "zero_phonon_line_eV": 5.07, "relaxation_energy_eV": 2.05, "mean_phonon_energy_meV": null, "huang_rhys_factor": null, "classical_barrier_to_nonradiative_capture_eV": null, "emission_peak_if_radiative_eV": 3.02, "emission_width_at_300_K_eV": 0.91}}, "structure": {"cell": {"a": 12.044, "b": 6.976, "c": 10.148, "beta": 113.19}, "sites": [["Rb", "4c", 0.1369, 0, 0.9066], ["Na", "2a", 0, 0.4787, 0], ["Al", "4c", 0.0635, 0.4653, 0.6909], ["Al", "4c", 0.1867, 0.7162, 0.3069], ["Al", "4c", 0.1867, 0.2156, 0.3099], ["F", "2b", 0, 0.5127, 0.5], ["F", "4c", 0.0347, 0.6492, 0.2863], ["F", "4c", 0.0525, 0.2841, 0.3395], ["F", "4c", 0.1076, 0.224, 0.1252], ["F", "4c", 0.1231, 0.4226, 0.8757], ["F", "4c", 0.1454, 0.9649, 0.3118], ["F", "4c", 0.1401, 0.7172, 0.12], ["F", "4c", 0.1603, 0.2835, 0.6642], ["F", "4c", 0.1754, 0.6498, 0.7119], ["F", "4c", 0.2305, 0.7047, 0.4989], ["F", "4c", 0.2308, 0.4658, 0.3133]], "relaxed_in": "r²SCAN", "starting_structure": "a calculated one from the Open Quantum Materials Database"}, "ground_state": {"method": "r²SCAN", "program": "our DFT code", "energy_above_hull_meV_per_atom": 1, "magnetic_order": "none"}, "notes_on_the_results": {"notes": ["By its imaginary polar vibration the perfect crystal would distort at 0 K, and these numbers are for the undistorted form.", "Charges from +1 to −1 were calculated, in a supercell of 90 atoms whose images lie 10.1 Å apart. There, at one mean-value k-point, away from Γ, VASP relaxed eleven defect structures with PBEsol, and then, with r²SCAN, the best at each charge that the defect held. A relaxation stops, often at its first step in the second functional, once it is predicted to gain under 4 meV more in the first or 8 meV in the second, and that gain is counted. One that runs out of steps may have up to 50 meV left. The size correction (after Kumagai and Oba) uses a static permittivity taken as 4.8 to 11.7 by axis. In our DFT code's perturbation theory with r²SCAN a polar vibration is imaginary, at 25i cm⁻¹, so the crystal has no static permittivity of its own, and that vibration is taken as real and very soft.", "Aligned by the mean electrostatic potential, HSE06's valence-band top lies 1.14 eV below r²SCAN's, and its conduction-band bottom 0.19 eV above r²SCAN's, whose gap is 8.24 eV with the supercell's settings. Unless it is said below, a deep level stays put while those edges move, so its depth changes by that edge's shift.", "At a charge of −1, it has 1 Rb at 2.74 Å and 9 F at 2.79 to 3.29 Å. At a charge of 0, with one unpaired electron and 65% of the atoms' spin on one F, it has 2 F at 2.02 to 2.08 Å and 1 Na at 2.21 Å. At a charge of +1, it has 2 F at 1.70 to 1.74 Å.", "These energies put the crystal 1 meV per atom above its competing phases of other formulas, which is within the functional's error, so it is taken as level with them, which narrows the chemical potentials' range or fixes them. From its element at 0 K, whatever else that would form, it costs 1.09 eV less.", "At a charge of 0 the defect can capture an electron from the conduction-band bottom, which frees 5.07 eV. The atoms then rearrange, by 23.3 amu^½ Å in mass-weighted distance, and give 2.05 eV to phonons, so the emission peaks at 3.02 eV. Of that relaxation, 0.69 eV is the correction for the cell's size, mostly for the ions' polarisation beyond it. The motion and its forces are only those within the cell. An atom moves by 1.5 Å or more, so that distance is too long if a like site lies nearer. By the forces that set off that motion, the phonons' mean energy is 59 meV, and so the Huang–Rhys factor is 35. That makes the band 0.82 eV wide at half its height in the cold, and 0.91 eV at 300 K. The two states' parabolas cross 1.1 eV up, which is the classical barrier to capture without light. Any error in HSE06's gap passes into these energies. One pair of parabolas doesn't describe so long a move, so the phonons' energy, the Huang–Rhys factor and the barrier can't be trusted. In our tests in GaN, this method's emission peaks were 0.15 to 0.9 eV too low.", "F₂ is taken as no richer than at 1000 K and 1 bar, and all else is at 0 K. With the Fermi level less than 3.30 eV below the conduction-band bottom its energy is below zero, so it would form until it had pushed the Fermi level back.", "By this method, the last hole at a charge of +1 is bound hardly more deeply, if at all, than one that traps itself in the perfect crystal, which gains 1.97 eV with its self-interaction avoided. So it may belong or pass to the host, and that charge may not be stable. Each charge's spin was chosen at a k-point that splits degenerate levels, and in PBEsol unless another came close there, so a higher one may be the true one. Only its likeliest places were calculated, so a lower one may have been missed. Only the nearest neighbours are listed, so longer bonds may be left out. HSE06 often makes so wide a gap too narrow, by a few tenths of an eV or, in the widest, by over 2 eV, so levels may lie further from one edge or both than is given, and one just inside the true gap may be missed. The edges' error also passes into the formation energies of charged states, and of those with a shallow or localised carrier."], "on_the_method": {"known_error": "This sort of defect wasn't checked systematically, but donors' levels deeper than 0.1 eV were 0.4 eV from measured ones on average, and anion vacancies' 0.6 eV; formation energies were 0.5 eV off for Schottky and Frenkel pairs, nearly all in halides, and a like calculation of neutral oxygen vacancies was 0.8 eV off."}}, "run_times": {"this_property": ["Our DFT code, r²SCAN single point (30 atoms, 24 k-points): 16 s on 4 vCPUs (Intel Xeon).", "Our DFT code, HSE06 single point with band energies (30 atoms, 15 k-points, bands at 1 k-point): 95 s on 16 vCPUs (Intel Xeon).", "Our DFT code, r²SCAN single point with band energies (30 atoms, 63 k-points, bands at 4 k-points): 8 s on 16 vCPUs (AMD EPYC).", "Our DFT code, r²SCAN DFPT Γ-point phonons, permittivity and Born charges with their ground state (30 atoms, 24 k-points, further k-points of its own for the field's response): 1.7 min on 16 vCPUs (Intel Xeon).", "pydefect, finite-size charge corrections, 14 runs: 2 to 3 s each on 4 vCPUs, summing to 29 s.", "Its runs, timed or not, include those on the perfect crystal, and any on an element, but not those behind its hull of competing phases."]}}